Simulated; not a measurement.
{"formula": "Y6FeBi2", "space_group": "P-62m", "property": "magnetic moments under pressure", "method": {"name": "r²SCAN+rVV10, from cells of slightly less and more volume with the shape and atoms relaxed, at 0 K", "program": "dft", "known_error": "In our tests of r²SCAN on three strongly magnetic metals, the net moment's fall with pressure was within 12% of the measured one in two of them, but three times too small in YFe₂, and in 29 crystals whose d ln m/d ln V was 1 or more, another meta-GGA found no magnetic order in half, and typically differed by a factor of two in the rest."}, "notes": ["The values leave out spin–orbit coupling.", "The remaining notes are on the crystal's structure and ground state.", "r²SCAN puts the magnetic metals Cr, Fe and Co too low in energy beside many of their compounds, so one that has been made can seem unstable, most of all where that element is among its competing phases.", "r²SCAN+rVV10 can give a metal moments that are too large, or that the real one lacks, and can choose the wrong order."], "caution": "Some of these results are doubtful; see the notes after them.", "values": {"log_moment_slope_with_log_volume": 0.65, "hydrostatic_bulk_modulus_GPa": 58.7}, "structure": {"cell": {"a": 8.318, "c": 4.22}, "sites": [["Y", "3f", 0.4011, 0, 0], ["Y", "3g", 0.7647, 0, 0.5], ["Fe", "1a", 0, 0, 0], ["Bi", "2d", "1/3", "2/3", 0.5]], "relaxed_in": "r²SCAN+rVV10", "starting_structure": "a calculated one from the Materials Project"}, "ground_state": {"method": "r²SCAN+rVV10", "program": "dft", "energy_above_hull_meV_per_atom": 15, "magnetic_order": "ferrimagnetic"}, "notes_on_the_results": {"notes": ["With 2% less and more volume (steps of 0.02 in ln V), and the shape and atoms relaxed, in the same magnetic order, the pressure changes by +1.22 and −1.13 GPa, which is a bulk modulus of 58.7 GPa. Each 1% of volume changes a by 0.28% and c by 0.44%.", "The integral of the spin density's size, which is 0.76 μB per atom, changes by −1.34% when squeezed and by +1.27% when stretched, so d ln m/d ln V is 0.65. The net moment changes by +0.015 and −0.016 μB per formula unit.", "Its elastic constants didn't settle whether the structure is mechanically stable, and these results are for it with its symmetry kept.", "The remaining notes are on the crystal's structure and ground state.", "A distortion to a lower symmetry shifts atoms by up to 0.06 Å, which is averaged out in the structure that is given."]}, "run_times": {"this_property": ["r²SCAN+rVV10 relaxation in a fixed cell, 8 runs (36 atoms, 84 k-points, spin-polarised): from 6.9 min (3 steps) to 12 min (5 steps) on 16 vCPUs (AMD EPYC), summing to 74 min."]}}